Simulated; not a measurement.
{"formula": "Ba4TeSeI2", "space_group": "P2/m", "property": "lattice thermal conductivity", "of": {"temperature_K": 600}, "method": {"name": "the phonons' Boltzmann equation with three-phonon, four-phonon and isotope scattering but none by electrons, and wave-like tunnelling between branches, on forces from r²SCAN+rVV10", "program": "The DFT code, phono3py 4.13 and FourPhonon 1.3, with our own scripts for the force constants", "known_error": "In our tests near 300 K, some in PBEsol, crystals that were too anharmonic for this method or had imaginary modes came out at 0.3 to 4 times the measured value."}, "notes": ["Te and Se are ordered here on sites with like surroundings, over which a real sample may mix them at random. The conductivity is the ordered model's. Scattering by disorder is left out, so the disordered alloy's may be several times lower, above all where it mixes unlike masses.", "An element's sites are numbered in the order in which the structure lists them.", "The supercells' electrons are smeared by 0.2 eV, which weakens any anomaly that comes from the Fermi surface.", "Wavevectors q are in the reciprocal axes of the conventional cell.", "The values leave out spin–orbit coupling."], "caution": "Some of these results are doubtful; see the notes after them.", "values": {"conductivity_W_per_m_K": null}, "structure": {"cell": {"a": 8.386, "b": 4.833, "c": 8.462, "beta": 109.23}, "sites": [["Ba", "2m", 0.2704, 0, 0.7788], ["Ba", "2n", 0.2543, 0.5, 0.2289], ["Te", "1a", 0, 0, 0], ["Se", "1e", 0.5, 0.5, 0], ["I", "1f", 0, 0.5, 0.5], ["I", "1g", 0.5, 0, 0.5]], "relaxed_in": "r²SCAN+rVV10", "starting_structure": "a calculated one from the Alexandria database"}, "ground_state": {"method": "r²SCAN+rVV10", "program": "dft", "energy_above_hull_meV_per_atom": 6, "magnetic_order": "none"}, "notes_on_the_results": {"notes": ["The conductivity isn't settled, since in displacements as large as thermal motion's at 600 K the cubic forces are 31.5% of the harmonic ones, and we trust force constants of the lattice at rest only up to 30%. Its phonons' widths are on average 3.4% of their frequencies. The fitted force constants give no imaginary phonon.", "The solution itself came to 2.62 W/(m K), as a mean over directions. That and the figures below may be far off, and count as no values. In our tests, crystals that were too anharmonic mostly came out at 0.4 to 0.9 times their measured conductivities, but CuI at 4 times. The force constants were fitted to the forces in 178 randomly displaced supercells, without the long-range forces of Born charges, which need a gap.", "By direction, the solution came to 2.68 W/(m K) along a, 2.80 along b and 2.41 along c.", "In r²SCAN+rVV10 the crystal has no gap, or one of under 0.1 eV. Heat that electrons carry, which is most of a good metal's, is left out, and so is their scattering of phonons. In our test, InAs, InSb and black phosphorus, whose calculated gaps are under 0.1 eV, came within 13% of their measured conductivities. Cu, TiC and θ-TaN came within 15% of the lattice's part in published calculations that have that scattering, but W was 4 times as high. Al was about 2 to 3.5 times as high as published even without it. TiN, HfN, TaC and NbC, which were checked for their high values, were 4 to 9 times as high as published lattice parts.", "The heat capacity is 1.02 MJ/(m³ K). In displacements as large as classical thermal motion's, the cubic forces are 31% of the harmonic ones. The strongest bonds set that figure, which says little of a loosely held atom. Over all the modes, most of which carry little heat, the phonons' widths are on average 3.4% of their frequencies, and would be 1.3% without four-phonon scattering. Four-phonon collisions make 26% of the scattering of those that carry the heat.", "Half of the heat is carried by phonons below 43 cm⁻¹, and nine tenths below 75, in a spectrum that reaches 134. Half is carried by free paths of over 12 nm, in modes that hold 7.5% of the heat capacity. Half is carried by phonons that are faster than 1.7 km/s, and half by those that live longer than 7.0 ps. These medians follow whichever modes still carry the heat, so more scattering can raise them.", "By frequency, in steps of 10 cm⁻¹ from zero, the shares of the heat are 3, 11, 14, 16, 19, 12, 11, 8 and 2%, with 4% above 90. By branch, counted from the lowest at each wavevector, the first 6 carry 23, 18, 14, 7, 6 and 5%, and the other 18 together 27%.", "These are the 8 modes with the largest shares of the heat on this mesh of 1,377 wavevectors, each with its number of equivalent wavevectors, its frequency, speed and lifetime, and their joint share: branch 1 at q = (0, 1/17, 0), ×2, 5 cm⁻¹, 1.3 km/s, 450 ps, 0.9%; branch 3 at q = (1/9, 0, 0), ×2, 13 cm⁻¹, 2.8 km/s, 59 ps, 0.7%; branch 1 at q = (0, 1/17, 1/9), ×4, 8 cm⁻¹, 1.3 km/s, 130 ps, 0.6%; branch 1 at q = (1/9, 0, −1/9), ×2, 7 cm⁻¹, 1.2 km/s, 240 ps, 0.6%; branch 1 at q = (1/9, 1/17, 0), ×4, 8 cm⁻¹, 1.3 km/s, 130 ps, 0.6%; branch 3 at q = (0, 0, 1/9), ×2, 13 cm⁻¹, 2.7 km/s, 46 ps, 0.5%; branch 2 at q = (1/9, 0, −1/9), ×2, 7 cm⁻¹, 1.2 km/s, 180 ps, 0.4%; branch 2 at q = (1/9, 1/17, 0), ×4, 13 cm⁻¹, 3.2 km/s, 15 ps, 0.4%. The modes nearest Γ also stand for the longer waves that the mesh misses, so their shares, and those of the lowest frequencies, depend on the mesh. The four-phonon rates are sampled at random, so the lifetime and share of a mode that is scattered mostly that way can be far off.", "It would be 45% higher without four-phonon scattering, the same with one isotope of each element, and 2% lower by relaxation times, which treat every collision as resisting the flow. Tunnelling between modes gives 9% of it, or 0.25 W/(m K), which is left out of the shares of the heat above. Our own correction for the longest sound waves, which phono3py's mesh samples poorly, gives 3% of the conductivity. In grains of 100 nm, whose walls scatter every phonon, it is 2.24 W/(m K), or 85% as much. That includes 0.25 W/(m K) of tunnelling, which was calculated again with the walls' scattering added to the modes' widths. Of the heat in those grains, tunnelling aside, half is carried below 46 cm⁻¹ and nine tenths below 77, and the lowest three branches carry 49%. With tunnelling, the conductivity within such a grain is 2.28 W/(m K) along a, 2.36 along b and 2.07 along c. Tunnelling isn't calculated again for the mean values without four-phonon scattering and with one isotope of each element, but is held at 0.25 W/(m K).", "By the fitted force constants, the lowest optical mode at Γ is 42 cm⁻¹, with 52% of its kinetic energy on Ba (30% on Ba1 and 22% on Ba2), 28% on I (15% on I1 and 13% on I2) and 13% on Te; and the lowest mode of the waves that double the cell, at q = (1/2, 0, 1/2), is 24 cm⁻¹, with 47% of its kinetic energy on Ba (37% on Ba2 and 10% on Ba1), 28% on I (28% on I2) and 25% on Te. Under 40 cm⁻¹ the fit can be off by tens of cm⁻¹, and can hide a weak instability. A mode can be low because its atoms are heavy, so these shares needn't show which atom is held most loosely.", "A separate calculation of its harmonic spectrum, by frozen waves, found no imaginary mode at its own wavevectors."]}, "run_times": {"this_property": ["Drawing of randomly displaced supercells: 1 s on 4 vCPUs (Intel Xeon).", "r²SCAN+rVV10 single point, 182 runs: from 16 s (24 atoms, 15 k-points) to 2.2 min (40 atoms, 32 k-points) on 16 vCPUs, summing to 2.0 h.", "phono3py and FourPhonon, phonon Boltzmann transport with three-phonon scattering and randomly sampled four-phonon processes, after a fit of force constants to given forces (8 atoms, 1,377 three-phonon q-points): 6.0 min on 16 vCPUs (AMD EPYC).", "Together these used 33 vCPU-hours."]}}